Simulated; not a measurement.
{"formula": "SrSi2O5", "space_group": "Cmce", "property": "core-level shift in X-ray photoemission", "of": {"line": "O 1s", "reference": "IrO₂, in space group 136"}, "method": {"name": "r²SCAN without spin–orbit coupling, with a core electron taken out of one atom in a supercell of 96 atoms, and the valence electrons relaxed (ΔSCF). Our own script subtracts the reference crystal's result", "program": "VASP 6.6.1, with our DFT code and pydefect 0.10.1 for a charged supercell's images", "known_error": "In our tests on 16 lines of oxides with a gap, 11 shifts were 0.4 to 1.5 eV above the measured ones, by 1.1 on average, and the others, which were Ti's and those of the narrow-gap Bi₂O₂Se, were up to 0.8 below them."}, "notes": ["The hole leaves the supercell charged. The screening part includes a correction of +0.59 eV for its periodic images, with the electrons' permittivity of 3.1 to 3.3 that our DFT code gives in r²SCAN.", "Counted from the valence band's top, as the known error's measurements of such crystals are too, a shift tells as much of that top as of the atom's charge. Counted from the Fermi level, as most spectra are, the line would lie higher by up to that top's real distance from the conduction band. The top is r²SCAN's, whose error differs between kinds of state, so a small shift between two crystals with unlike tops may be the functional's.", "The sites of O are numbered as the structure lists them, and a value without a site is the mean over its atoms.", "A positive shift is a higher binding energy than the reference's. The initial-state part is from the level's depth in the ground state, and the screening part is positive where the hole is screened less well than in the reference. Satellites, vibrations and surfaces are left out.", "The level's depth is from the crystal's own cell, and the screening part from two runs of the supercell with the same settings, with the hole and without. There the hole's atom is a species of its own, and the others may have softer PAW files.", "The reference was calculated at its measured structure.", "The remaining notes are on the crystal's structure and ground state.", "The gap in r²SCAN is typically 20 to 30% too narrow, by our tests."], "caution": "The crystal's structure or ground state is in some doubt; see the notes after the results.", "structure": {"cell": {"a": 5.242, "b": 9.29, "c": 13.467}, "sites": [["Sr", "8f", 0, 0.1591, 0.0836], ["Si", "8f", 0, 0.008, 0.6381], ["Si", "8f", 0, 0.1764, 0.8172], ["O", "8e", 0.25, 0.2515, 0.25], ["O", "8f", 0, 0.0144, 0.7569], ["O", "8f", 0, 0.1626, 0.3977], ["O", "16g", 0.2455, 0.0924, 0.9066]], "relaxed_in": "r²SCAN", "starting_structure": "a measured one from the Crystallography Open Database"}, "values": {"binding_energy_from_the_valence_band_top_eV": 529.55, "binding_energy_shift_eV": -0.45, "initial_state_part_eV": -3.1, "screening_part_eV": 2.65, "binding_energy_from_the_valence_band_top_by_site_eV": {"O1": 528.84, "O2": 529.31, "O3": 530.11, "O4": 529.76}, "binding_energy_shift_by_site_eV": {"O1": -1.16, "O2": -0.69, "O3": 0.11, "O4": -0.24}, "initial_state_part_by_site_eV": {"O1": -3.84, "O2": -3.6, "O3": -2.52, "O4": -2.77}, "screening_part_by_site_eV": {"O1": 2.69, "O2": 2.91, "O3": 2.62, "O4": 2.52}, "counted_from": "the valence band's top", "reference_counted_from": "the Fermi level"}, "ground_state": {"method": "r²SCAN", "program": "our DFT code", "energy_above_hull_meV_per_atom": 117, "magnetic_order": "none"}, "notes_on_the_results": {"notes": ["The remaining notes are on the crystal's structure and ground state.", "Learned potentials relaxed some other structures of this formula and put them higher, and DFT didn't calculate them, so one may still be lower."]}, "run_times": {"this_property": ["Our DFT code, r²SCAN DFPT permittivity and Born charges with their ground state (32 atoms, 30 k-points, further k-points of its own for the field's response): 21 s on 16 vCPUs (AMD EPYC).", "pydefect, image-charge correction: 2 s on 4 vCPUs (AMD EPYC).", "Its runs, timed or not, include those on its reference."]}}